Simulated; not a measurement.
{"series": "Permittivity and gap: perovskite SrHfO₃ with 1 M for Hf and 2 La for Sr in 8 formula units, in the lowest arrangement found, stress-free", "what_changes": "M", "about": "These values are gathered from the members' own records, and the series may have further members that aren't given here. A pair of members is compared in the methods that have both. The methods disagree on it if two put it in opposite orders, each by more than any stated margin, and it's otherwise too close to tell if one is within that margin. Signs are counted likewise. A percentage is null where the mean size is within the margin. Agreement between methods doesn't show that they're right.", "quantities": [{"quantity": "1000 over the mean static permittivity", "methods_and_checks": ["DFT in VASP at 0 K, in small ordered cells, from structures that the learned potential PET-MAD proposed. Each functional has its own relaxations. A ferroelectric cell's permittivity is that of one frozen domain. So a dopant or strain that makes it more polar can lower it here, and yet raise it at room temperature, by bringing the Curie point nearer. No such permittivity has a check against measurements. Of the checks against measurements that bear on such cells, r²SCAN+rVV10 passed 2 and missed 1, as the members' records say. It missed the check of changes with doping and alloying. A doped cell is one arrangement in one shape of cell, either of which can decide the sign of a change."], "members": [{"member": "Mg", "note": "As the cell repeats, its added La and Mg atoms form endless rows of sites under 4 Å apart. By formal charges, its ions' shifts give a polarisation in µC/cm² of 3.7 in r²SCAN+rVV10, 4.3 in PBEsol and 4 in the LDA.", "r²SCAN+rVV10": 37.5, "PBEsol": 35.0, "LDA": 37.2}, {"member": "Zn", "note": "As the cell repeats, its added La and Zn atoms form endless rows of sites under 4 Å apart. By formal charges, its ions' shifts give a polarisation in µC/cm² of 4.1 in r²SCAN+rVV10, 4.7 in PBEsol and 4.4 in the LDA.", "r²SCAN+rVV10": 36.6, "PBEsol": 33.9, "LDA": 36.2}], "agreement": {"margin": 0.5, "all methods": {"on_each_member's_sign": {"agree": 2, "disagree": 0}, "on_each_pair's_order": {"agree": 1, "disagree": 0}}, "PBEsol against r²SCAN+rVV10": {"on_each_member's_sign": {"agree": 2, "disagree": 0}, "on_each_pair's_order": {"agree": 1, "disagree": 0}, "mean_difference": -2.6, "mean_absolute_difference_as_percent_of_the_mean_size": 7.0, "mean_absolute_difference_in_changes_between_members_as_percent_of_their_mean_size": 22.2}, "LDA against r²SCAN+rVV10": {"on_each_member's_sign": {"agree": 2, "disagree": 0}, "on_each_pair's_order": {"agree": 1, "disagree": 0}, "mean_difference": -0.35, "mean_absolute_difference_as_percent_of_the_mean_size": 0.9, "mean_absolute_difference_in_changes_between_members_as_percent_of_their_mean_size": 11.1}}}, {"quantity": "the permittivity between fields of ±1 MV/cm along the most polarisable axis", "methods_and_checks": ["DFT in VASP at 0 K, in small ordered cells, from structures that the learned potential PET-MAD proposed. Each functional has its own relaxations. For such cells it has no check against measurements. A doped cell is one arrangement in one shape of cell, either of which can decide the sign of a change."], "members": [{"member": "Mg", "note": "As the cell repeats, its added La and Mg atoms form endless rows of sites under 4 Å apart.", "r²SCAN+rVV10": 26.6, "PBEsol": 29.1, "LDA": 27.5}, {"member": "Zn", "note": "As the cell repeats, its added La and Zn atoms form endless rows of sites under 4 Å apart.", "r²SCAN+rVV10": 27.4, "PBEsol": 30.1, "LDA": 28.3}], "agreement": {"margin": 0.8, "all methods": {"on_each_member's_sign": {"agree": 2, "disagree": 0}, "on_each_pair's_order": {"agree": 0, "disagree": 0, "too_close_to_tell": 1}}, "PBEsol against r²SCAN+rVV10": {"on_each_member's_sign": {"agree": 2, "disagree": 0}, "on_each_pair's_order": {"agree": 0, "disagree": 0, "too_close_to_tell": 1}, "mean_difference": 2.6, "mean_absolute_difference_as_percent_of_the_mean_size": 9.6, "mean_absolute_difference_in_changes_between_members_as_percent_of_their_mean_size": null}, "LDA against r²SCAN+rVV10": {"on_each_member's_sign": {"agree": 2, "disagree": 0}, "on_each_pair's_order": {"agree": 0, "disagree": 0, "too_close_to_tell": 1}, "mean_difference": 0.9, "mean_absolute_difference_as_percent_of_the_mean_size": 3.3, "mean_absolute_difference_in_changes_between_members_as_percent_of_their_mean_size": null}}}, {"quantity": "the gap, in eV", "methods_and_checks": ["DFT in VASP at 0 K, in small ordered cells, from structures that the learned potential PET-MAD proposed. Each functional has its own relaxations, but for the hybrids and any G₀W₀, which are on the r²SCAN+rVV10 structures. Of the checks against measurements that bear on such cells, HSE06 passed 1 and missed none, as the members' records say. A doped cell is one arrangement in one shape of cell, either of which can decide the sign of a change."], "members": [{"member": "Mg", "note": "As the cell repeats, its added La and Mg atoms form endless rows of sites under 4 Å apart.", "r²SCAN+rVV10": 4.59, "PBEsol": 4.02, "LDA": 3.98, "HSE06": 5.74, "dielectric-dependent hybrid": 6.24}, {"member": "Zn", "note": "As the cell repeats, its added La and Zn atoms form endless rows of sites under 4 Å apart.", "r²SCAN+rVV10": 3.85, "PBEsol": 3.36, "LDA": 3.23, "HSE06": 5.13, "dielectric-dependent hybrid": 5.58}], "agreement": {"margin": 0.02, "all methods": {"on_each_member's_sign": {"agree": 2, "disagree": 0}, "on_each_pair's_order": {"agree": 1, "disagree": 0}}, "PBEsol against r²SCAN+rVV10": {"on_each_member's_sign": {"agree": 2, "disagree": 0}, "on_each_pair's_order": {"agree": 1, "disagree": 0}, "mean_difference": -0.53, "mean_absolute_difference_as_percent_of_the_mean_size": 12.6, "mean_absolute_difference_in_changes_between_members_as_percent_of_their_mean_size": 10.8}, "LDA against r²SCAN+rVV10": {"on_each_member's_sign": {"agree": 2, "disagree": 0}, "on_each_pair's_order": {"agree": 1, "disagree": 0}, "mean_difference": -0.615, "mean_absolute_difference_as_percent_of_the_mean_size": 14.6, "mean_absolute_difference_in_changes_between_members_as_percent_of_their_mean_size": 1.4}, "HSE06 against r²SCAN+rVV10": {"on_each_member's_sign": {"agree": 2, "disagree": 0}, "on_each_pair's_order": {"agree": 1, "disagree": 0}, "mean_difference": 1.22, "mean_absolute_difference_as_percent_of_the_mean_size": 28.8, "mean_absolute_difference_in_changes_between_members_as_percent_of_their_mean_size": 17.6}, "dielectric-dependent hybrid against r²SCAN+rVV10": {"on_each_member's_sign": {"agree": 2, "disagree": 0}, "on_each_pair's_order": {"agree": 1, "disagree": 0}, "mean_difference": 1.69, "mean_absolute_difference_as_percent_of_the_mean_size": 40.0, "mean_absolute_difference_in_changes_between_members_as_percent_of_their_mean_size": 10.8}}}]}